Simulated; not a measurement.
{"formula": "Y2TiTaSi2", "space_group": "P-4m2", "property": "relaxed structure and formation energy", "method": {"name": "r²SCAN", "program": "dft", "known_error": "On alloys and other crystals with few anions or none in our tests, it missed measured formation enthalpies by 0.05 eV per atom and volumes by 1.5% on average. Its competing phases and elements may have used any of our builds. Put on one zero, their energies agreed within 0.13 meV per atom in nine of ten, but about one magnetic run in fifty ended in another state."}, "notes": ["A learned potential took the relaxation's first steps, and DFT finished it. No distortion of lower symmetry was looked for, except any that an order of spins or orbitals brings, so the crystal may be unstable against one.", "The values with spin–orbit coupling rest on a further run, with no atom moved and the spins started along c. All the others leave it out.", "The hull is built from a list of measured and predicted phases of these elements, in the same method. Most of those were relaxed by a learned potential and then loosely by DFT, which in a few left the potential's cell as it was.", "In our tests the cohesive energies of 22 transition metals missed by 0.4 eV per atom on average, and a compound carries its elements' errors in proportion.", "The states at the Fermi level are averaged over about 0.1 eV.", "Our list of phases has no other structure of this formula, so none was compared."], "caution": "Some of these results are doubtful; see the notes after them.", "structure": {"cell": {"a": 4.003, "c": 7.717}, "sites": [["Y", "2g", 0, 0.5, 0.3473], ["Ti", "1a", 0, 0, 0], ["Ta", "1b", 0.5, 0.5, 0], ["Si", "2g", 0, 0.5, 0.765]], "relaxed_in": "r²SCAN", "before_relaxation": {"source": "a calculated one from the Open Quantum Materials Database", "space_group": "P-4m2", "cell": {"a": 4.018, "c": 7.661}, "sites": [["Y", "2g", 0, 0.5, 0.3463], ["Ti", "1a", 0, 0, 0], ["Ta", "1b", 0.5, 0.5, 0], ["Si", "2g", 0, 0.5, 0.7614]]}}, "values": {"formation_energy_eV_per_atom": -0.692, "energy_above_hull_meV_per_atom": 19, "cohesive_energy_eV_per_atom": 5.73, "band_gap_eV": 0.0, "states_at_fermi_level_per_eV_per_atom": 0.55, "unenhanced_sommerfeld_coefficient_mJ_per_K2_per_mol_of_atoms": 1.29, "density_g_per_cm3": 6.21, "volume_Å3_per_atom": 20.61, "magnetic_order": "antiferromagnetic", "kind_of_order_is_decided_in_this_method": true, "net_moment_μB_per_formula_unit": 0.0, "formation_energy_with_spin_orbit_eV_per_atom": -0.691, "band_gap_with_spin_orbit_eV": 0.0, "states_at_fermi_level_with_spin_orbit_per_eV_per_atom": 0.56, "dimensions_of_bonding": 3, "is_polar": false, "nearest_neighbours_Å": {"Ta–Si": 2.7, "Ti–Si": 2.7, "Y–Si": 2.96}, "neighbours": {"Y": "5 Si (4 at 2.96 and 1 at 3.22 Å), 2 Ti at 3.34 Å, 2 Ta at 3.34 Å and 4 Y at 3.68 Å", "Ti": "4 Si at 2.70 Å, 4 Ta at 2.83 Å and 4 Y at 3.34 Å", "Ta": "4 Si at 2.70 Å, 4 Ti at 2.83 Å and 4 Y at 3.34 Å", "Si": "2 Ti at 2.70 Å, 2 Ta at 2.70 Å and 5 Y (4 at 2.96 and 1 at 3.22 Å)"}, "lowest_mixture_of_other_formulas": [{"formula": "YTaSi", "space_group": "P4/nmm", "share_of_atoms": 0.5, "formation_energy_eV_per_atom": -0.681, "structure_is_from": "OQMD"}, {"formula": "YTiSi", "space_group": "P4/nmm", "share_of_atoms": 0.5, "formation_energy_eV_per_atom": -0.741, "structure_is_from": "the Materials Project"}], "energy_above_that_mixture_meV_per_atom": 19}, "notes_on_the_results": {"notes": ["The formation energy is relative to hcp Y (ferromagnetic in r²SCAN, unlike the real metal; the moments lower that metal by about 40 meV per Y atom), ω-Ti (lower in r²SCAN than its usual form), bcc Ta and diamond Si.", "Only some starts reach its moments, and DFT often gives such a metal moments that the real one lacks, so this one's may not be real."]}, "run_times": {"relaxation_and_ground_state": ["The learned potential PET-MAD, first guess at the structure, which DFT may not use (6 atoms): 14 s on 4 vCPUs (AMD EPYC).", "r²SCAN single point, 11 runs: from 8 s (6 atoms, 384 k-points, light settings) to 48 s (12 atoms, 196 k-points, spin-polarised, light settings) on 4 vCPUs (AMD EPYC), summing to 3.9 min.", "r²SCAN single point, 3 runs (12 atoms, spin-polarised): from 22 s to 31 s (both of those: 192 k-points, light settings) on 16 vCPUs (AMD EPYC), summing to 75 s.", "r²SCAN relaxation (6 atoms, 294 k-points, spin-polarised, 5 steps): 15 s on 16 vCPUs (AMD EPYC).", "r²SCAN relaxation (6 atoms, 294 k-points, 5 steps): 14 s on 4 vCPUs (AMD EPYC).", "r²SCAN single point with band energies (12 atoms, 392 k-points, bands at 103 k-points, spin-polarised): 40 s on 16 vCPUs (AMD EPYC).", "r²SCAN single point with density of states (12 atoms, 98 k-points, 784-point k-mesh for the density of states, spin-polarised): 22 s on 16 vCPUs (AMD EPYC).", "r²SCAN+SOC single point with density of states (12 atoms, 98 k-points, 784-point k-mesh for the density of states): 66 s on 16 vCPUs (AMD EPYC).", "Together these used 76 vCPU-minutes."]}}